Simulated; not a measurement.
{"formula": "CuCrHfS4", "space_group": "Cm", "property": "electric field gradients and quadrupole couplings", "method": {"name": "r²SCAN", "program": "dft", "known_error": "In our tests on 74 crystals, none a known magnet or with a U, 83 quadrupole couplings lay typically 10% from the measured ones, but small ones can be far off, and in four salts with nearly degenerate d orbitals Fe's Mössbauer splittings were mostly 1.6 to 3 times too large."}, "notes": ["The gradients are for atoms at rest. Vzz is the tensor's principal value of largest size. A coupling is the size of eQVzz/h, for the isotope's tabulated quadrupole moment Q (Stone, IAEA, INDC(NDS)-0833, 2021). A site's number counts its element's sites in the structure's order.", "Spin–orbit coupling is left out, which can move the gradients at and beside Hf. In our tests it moved some heavy elements' by next to nothing, and Bi's in Bi₂Se₃ by over half.", "The gradients are those of the magnetic state, whose order, uneven filling of the orbitals or slight distortion can give a site a gradient or an asymmetry that the structure's symmetry forbids. Where it makes a site's atoms differ, the largest is given. An NQR line leaves out the hyperfine field of that order, which would split it.", "The remaining notes are on the crystal's structure and ground state.", "r²SCAN can choose the wrong magnetic order, or give one to a crystal that really has none."], "caution": "The crystal's structure or ground state is in some doubt; see the notes after the results.", "values": {"sites": {"Cu": {"Vzz_1e21_V_per_m2": -3.2, "asymmetry": 0.0, "Vzz_axis": "along a (towards a neighbouring S)", "isotope": "63Cu", "quadrupole_coupling_size_MHz": 17.0, "highest_NQR_line_MHz": 8.52}, "Cr": {"Vzz_1e21_V_per_m2": -1.9, "asymmetry": 0.32, "isotope": "53Cr", "quadrupole_coupling_size_MHz": 6.9, "highest_NQR_line_MHz": 3.51}, "Hf": {"Vzz_1e21_V_per_m2": 6.99, "asymmetry": 0.61, "isotope": "177Hf", "quadrupole_coupling_size_MHz": 569, "highest_NQR_line_MHz": 117}, "S1": {"Vzz_1e21_V_per_m2": 4.39, "asymmetry": 0.7, "isotope": "33S", "quadrupole_coupling_size_MHz": 7.36, "highest_NQR_line_MHz": 3.97}, "S2": {"Vzz_1e21_V_per_m2": 4.71, "asymmetry": 0.25, "isotope": "33S", "quadrupole_coupling_size_MHz": 7.91, "highest_NQR_line_MHz": 4.0}, "S3": {"Vzz_1e21_V_per_m2": 4.25, "asymmetry": 0.76, "isotope": "33S", "quadrupole_coupling_size_MHz": 7.13, "highest_NQR_line_MHz": 3.89}, "S4": {"Vzz_1e21_V_per_m2": -4.09, "asymmetry": 0.01, "isotope": "33S", "quadrupole_coupling_size_MHz": 6.87, "highest_NQR_line_MHz": 3.43}}}, "structure": {"cell": {"a": 12.552, "b": 3.58, "c": 6.156, "beta": 98.79}, "sites": [["Cu", "2a", 0, 0, 0], ["Cr", "2a", 0.2176, 0, 0.0652], ["Hf", "2a", 0.712, 0, 0.5598], ["S", "2a", 0.0974, 0, 0.7065], ["S", "2a", 0.3253, 0, 0.4252], ["S", "2a", 0.5968, 0, 0.1838], ["S", "2a", 0.8229, 0, 0.9456]], "relaxed_in": "r²SCAN", "starting_structure": "a calculated one from the Alexandria database"}, "ground_state": {"method": "r²SCAN", "program": "dft", "energy_above_hull_meV_per_atom": 53, "magnetic_order": "antiferromagnetic"}, "notes_on_the_results": {"notes": ["By Löwdin's projections, Cu's d orbitals hold 9.77 electrons, and dxy + dx²−y² − (dxz + dyz)/2 − dz² is +0.06, with z along the axis of Vzz. These counts move charge from anions to cations, so they compare only between sites with like neighbours, and to about 0.03 electron. A positive imbalance makes Vzz more positive, but uneven p orbitals, which aren't counted, often outweigh it.", "The remaining notes are on the crystal's structure and ground state.", "The crystal lies 53 meV per atom above another structure of this formula, one from the Materials Project in space group Imma.", "Without a U, the gap in r²SCAN of a compound with moments on an open d shell can be several times too narrow."]}, "run_times": {"this_property": ["r²SCAN single point with electric field gradients (14 atoms, 135 k-points, spin-polarised): 32 s on 16 vCPUs (AMD EPYC).", "r²SCAN single point (14 atoms, 135 k-points, spin-polarised): 31 s on 16 vCPUs (AMD EPYC).", "Together these used 17 vCPU-minutes."]}}